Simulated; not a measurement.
{"formula": "BeTe", "space_group": "R-3m", "property": "one free layer's structure and bands, and the energy to peel it off the crystal", "method": {"name": "r²SCAN+rVV10, with HSE06 for the gap that is marked so", "program": "dft", "known_error": "In our tests its exfoliation energies lay within the wide scatter of measurements for three crystals and 35% under the one measurement for a fourth, the gaps of 11 monolayers were on average a fifth narrower than tunnelling spectra give on a substrate (which itself narrows them), and the ionisation energies of three dichalcogenides were within 0.15 eV of the usual values on a substrate, so that with the narrow gaps their affinities came out 0.4 to 0.6 eV too large, while wide-gap BN's ionisation energy was 1.5 eV too small. Those tests were all without HSE06."}, "notes": ["The layer's other figures leave out spin–orbit coupling.", "The shortest contact between the crystal's layers is Te–Te.", "The layer was relaxed with about 14 Å of vacuum between its images, keeping its symmetry, and wasn't tested for distortions or unstable vibrations. Its cell is converged to about 0.3% by its stress, with any steps made between relaxations in fixed cells.", "The space group and the ground state are the bulk crystal's, as are the sizes of the errors in the later notes, though their warnings about the method hold for the layer too.", "The remaining notes are on the crystal's structure and ground state.", "The gap in r²SCAN+rVV10 is typically 20 to 30% too narrow, by our tests.", "With spin–orbit coupling a gap in r²SCAN+rVV10 is usually too narrow, so it needn't be nearer the real one than the gap without."], "caution": "Some of these results are doubtful; see the notes after them.", "values": {"exfoliation_energy_meV_per_Å2": 15.6, "exfoliation_energy_meV_per_atom": 53, "exfoliation_energy_from_a_better_stacking_meV_per_Å2": 15.9, "layer_band_gap_eV": 2.37, "layer_gap_is_direct": false, "layer_least_direct_gap_eV": 3.13, "layer_valence_top_at": "Γ", "layer_conduction_bottom_at": "M", "layer_band_gap_hse06_eV": 2.71, "layer_band_gap_with_spin_orbit_eV": 2.06, "layer_ionisation_energy_eV": 5.01, "layer_electron_affinity_eV": 2.64, "layer_magnetic_order": "none", "layer_thickness_between_outermost_nuclei_Å": 3.41, "layer_strain_when_freed_percent": 0.0, "layer_spacing_in_the_crystal_Å": 6.96, "shortest_contact_between_layers_Å": 4.21}, "structure": {"free_layer": {"layer_group_in_its_standard_setting": "p-3m1", "cell": {"a": 3.953, "b": 3.953, "gamma": 120.0}, "columns": ["element", "x", "y", "height_Å"], "atoms": [["Be", 0.6667, 0.3333, -0.811], ["Be", 0.3333, 0.6667, 0.811], ["Te", 0.3333, 0.6667, -1.706], ["Te", 0.6667, 0.3333, 1.706]], "relaxed_in": "r²SCAN+rVV10"}, "bulk_crystal": {"cell": {"a": 3.953, "c": 20.874}, "sites": [["Be", "6c", 0, 0, 0.1279], ["Te", "6c", 0, 0, 0.2485]], "relaxed_in": "r²SCAN+rVV10", "starting_structure": "a calculated one from the Alexandria database"}}, "ground_state": {"method": "r²SCAN+rVV10", "program": "dft", "energy_above_hull_meV_per_atom": 109, "magnetic_order": "none"}, "notes_on_the_results": {"notes": ["By an estimate from runs of rigid layers, the crystal would gain 0.3 meV/Å² by sliding its layers to another stacking.", "Where the edges lie is less sure than the gap, since other valleys may come close.", "In HSE06, by the DFT code, at the same positions and without spin–orbit coupling, the layer's gap is 2.71 eV, indirect by 0.79 eV. The crystal's gap in HSE06 is 2.54 eV.", "In the DFT code's r²SCAN+rVV10, the layer's gap is 2.06 eV with spin–orbit coupling and 2.37 eV without.", "The remaining notes are on the crystal's structure and ground state.", "The crystal lies 109 meV per atom above another structure of this formula, one from the Materials Project in space group F-43m."]}, "run_times": {"this_property": ["r²SCAN+rVV10 single point, 7 runs (4 atoms): from 4 s to 7 s (both of those: 144 k-points) on 4 vCPUs (AMD EPYC), summing to 41 s.", "r²SCAN+rVV10 relaxation in a fixed cell, 2 runs (4 atoms, 36 k-points, cell with vacuum): 7 s (3 steps) and 7 s (4 steps) on 4 vCPUs (AMD EPYC).", "r²SCAN+rVV10 single point with band energies, 4 runs (4 atoms, 36 k-points, cell with vacuum): from 7 s (bands at 35 k-points) to 13 s (bands at 55 k-points) on 4 vCPUs (AMD EPYC), summing to 39 s.", "HSE06 single point with band energies, 2 runs (4 atoms): 8 s (108 k-points, bands at 4 k-points) and 11 s (36 k-points, bands at 2 k-points, cell with vacuum) on 16 vCPUs (AMD EPYC).", "r²SCAN+rVV10+SOC single point with band energies (4 atoms, 36 k-points, bands at 9 k-points, cell with vacuum): 12 s on 4 vCPUs (AMD EPYC).", "r²SCAN+rVV10+SOC single point with band energies (4 atoms, 36 k-points, with a search for the band edges over many further k-points, cell with vacuum): 6 s on 16 vCPUs (AMD EPYC).", "Together these used 14 vCPU-minutes."]}}